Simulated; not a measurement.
{"formula": "Ti2PdBi", "space_group": "P-3m1", "property": "electric field gradients and quadrupole couplings", "method": {"name": "r²SCAN+rVV10", "program": "our DFT code", "known_error": "In our tests on 74 crystals, none a known magnet or with a U, 83 quadrupole couplings lay typically 10% from the measured ones, but small ones can be far off, and in four salts with nearly degenerate d orbitals Fe's Mössbauer splittings were mostly 1.6 to 3 times too large."}, "notes": ["The gradients are for atoms at rest. Vzz is the tensor's principal value of largest size. A coupling is the size of eQVzz/h, for the isotope's tabulated quadrupole moment Q (Stone, IAEA, INDC(NDS)-0833, 2021, and for Bi arXiv:2503.19488). A site's number counts its element's sites in the structure's order. The gradients are calculated with harder PAW data than usual, which can change the gradients at elements other than Bi by about a tenth.", "Spin–orbit coupling is left out, which can move the gradients at and beside Bi. In our tests it moved some heavy elements' by next to nothing, and Bi's in Bi₂Se₃ by over half.", "The gradient at Pd is what is left of large parts that cancel. In our repeats of gradients over 0.3 × 10²¹ V/m² that passed our other checks, our DFT code's and VASP's sizes differed by over a quarter at 3 of 36 sites of Pd and 12 of 55 of Pt.", "The gradients are those of the magnetic state, whose order, uneven filling of the orbitals or slight distortion can give a site a gradient or an asymmetry that the structure's symmetry forbids. Where it makes a site's atoms differ, the largest is given. An NQR line leaves out the hyperfine field of that order, which would split it.", "The remaining notes are on the crystal's structure and ground state.", "r²SCAN+rVV10 can give a metal moments that are too large, or that the real one lacks, and can choose the wrong order."], "caution": "Some of these results are doubtful; see the notes after them.", "structure": {"cell": {"a": 4.467, "c": 9.667}, "sites": [["Ti", "2c", 0, 0, 0.1525], ["Ti", "2d", "1/3", "2/3", 0.046], ["Pd", "2d", "1/3", "2/3", 0.7779], ["Bi", "2d", "1/3", "2/3", 0.3532]], "relaxed_in": "r²SCAN+rVV10", "starting_structure": "a calculated one from the Alexandria database"}, "values": {"sites": {"Ti1": {"Vzz_1e21_V_per_m2": 2.87, "asymmetry": 0.0, "isotope": "49Ti", "quadrupole_coupling_size_MHz": 17.1, "highest_NQR_line_MHz": 3.67}, "Ti2": {"Vzz_1e21_V_per_m2": -0.75, "asymmetry": 0.0, "isotope": "49Ti", "quadrupole_coupling_size_MHz": 4.48, "highest_NQR_line_MHz": 0.96}, "Pd": {"Vzz_1e21_V_per_m2": 6.09, "asymmetry": 0.0, "isotope": "105Pd", "quadrupole_coupling_size_MHz": 97.2, "highest_NQR_line_MHz": 29.1}, "Bi": {"Vzz_1e21_V_per_m2": -14.3, "asymmetry": 0.0, "Vzz_axis": "along c (towards a neighbouring Ti)", "isotope": "209Bi", "quadrupole_coupling_size_MHz": 146, "highest_NQR_line_MHz": 24.3}}}, "ground_state": {"method": "r²SCAN+rVV10", "program": "our DFT code", "energy_above_hull_meV_per_atom": 69, "magnetic_order": "antiferromagnetic", "kind_of_order_is_decided_in_this_method": false}, "notes_on_the_results": {"notes": ["By Löwdin's projections, Bi's p orbital along the axis of Vzz holds 1.19 electrons, and the two across it 1.17 each on average. These counts move charge from anions to cations, so they compare only between sites with like neighbours, and to about 0.03 electron. In our tests an imbalance of under 0.2 electron followed the gradient poorly.", "At Ti1, Ti2 and Pd, a coarser mesh of k-points may change the gradient by up to a quarter, or by 0.04 × 10²¹ V/m² where it is small.", "The remaining notes are on the crystal's structure and ground state.", "The magnetic order is undecided, since the lowest states are too close to rank with confidence."]}, "run_times": {"this_property": ["Our DFT code, r²SCAN+rVV10 single point with electric field gradients, 2 runs (16 atoms, spin-polarised, 800 eV cutoff): 68 s (288 k-points) and 2.2 min (784 k-points) on 16 vCPUs (AMD EPYC).", "Our DFT code, r²SCAN+rVV10 single point (16 atoms, 288 k-points, spin-polarised): 39 s on 16 vCPUs (AMD EPYC).", "Together these used 63 vCPU-minutes."]}}